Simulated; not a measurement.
{"formula": "KGd(CO3)2", "space_group": "C2/c", "property": "electronic permittivity and Born charges", "method": {"name": "HSE06 perturbation theory, with the ions held, on the structure from r²SCAN, in its magnetic order", "program": "dft", "known_error": "In our tests of HSE06 on 15 magnetic insulators, beside four in which it gave no value or didn't finish, the electronic permittivity was typically 6% from the measured one, and no crystal's mean error was much over 10%, except in two compounds of Eu, whose values were 20 and 51% too high."}, "notes": ["The indices and the reflectance, at normal incidence, hold well below the gap and above the vibrations, and the polarisability is by Clausius and Mossotti's relation. A single permittivity is a mean over directions, and the single index and the reflectance follow from the mean electronic permittivity. The principal indices are listed lowest first, and the birefringence is their spread.", "Tensors have x along a and y in the plane of a and b, and a Born tensor is that of the atom at its site's listed position, with a row for each direction of the field. An element's sites are numbered in the structure's order.", "The structure's stability wasn't tested in HSE06.", "The remaining notes are on the crystal's structure and ground state.", "The gap in r²SCAN is typically 20 to 30% too narrow, by our tests.", "r²SCAN can choose the wrong magnetic order, or give one to a crystal that really has none."], "caution": "The crystal's structure or ground state is in some doubt; see the notes after the results.", "values": {"electronic_permittivity": 2.63, "refractive_index": 1.62, "principal_refractive_indices": [1.544, 1.651, 1.668], "birefringence": 0.124, "reflectance_below_the_gap": 0.056, "electronic_polarisability_Å3_per_formula_unit": 11.2, "electronic_permittivity_tensor": [[2.57, 0, 0.17], [0, 2.78, 0], [0.17, 0, 2.54]], "born_charges_e": [{"site": "K", "mean": 1.19, "tensor": [[1.21, 0, 0.04], [0, 1.17, 0], [0.08, 0, 1.19]]}, {"site": "Gd", "mean": 4.07, "tensor": [[4.04, 0, 0.08], [0, 4.34, 0], [-0.2, 0, 3.83]]}, {"site": "C", "mean": 2.38, "tensor": [[1.98, -1.33, 0.99], [-1.2, 3.01, 0.38], [1.22, 0.38, 2.15]]}, {"site": "O1", "mean": -1.73, "tensor": [[-1.52, 0.36, -0.7], [0.37, -1.28, 0.07], [-0.64, 0, -2.37]]}, {"site": "O2", "mean": -1.77, "tensor": [[-1.85, 1.42, -0.18], [1.35, -2.57, 0.06], [-0.29, 0.2, -0.9]]}, {"site": "O3", "mean": -1.51, "tensor": [[-1.23, 0.44, -0.16], [0.37, -1.91, -0.49], [-0.23, -0.52, -1.39]]}]}, "structure": {"cell": {"a": 8.458, "b": 9.683, "c": 6.962, "beta": 110.51}, "sites": [["K", "4e", 0, 0.1261, 0.25], ["Gd", "4e", 0, 0.5967, 0.25], ["C", "8f", 0.233, 0.3777, 0.2598], ["O", "8f", 0.0879, 0.3834, 0.1094], ["O", "8f", 0.173, 0.2277, 0.7151], ["O", "8f", 0.229, 0.0192, 0.6171]], "relaxed_in": "r²SCAN", "starting_structure": "a calculated one from the Materials Project"}, "ground_state": {"method": "r²SCAN", "program": "dft", "energy_above_hull_meV_per_atom": 0, "magnetic_order": "antiferromagnetic", "kind_of_order_is_decided_in_this_method": false}, "notes_on_the_results": {"notes": ["The remaining notes are on the crystal's structure and ground state.", "The magnetic order is undecided, since the lowest states are too close to rank with confidence."]}, "run_times": {"this_property": ["HSE06 single point (20 atoms, 12 k-points, spin-polarised): 28 s on 16 vCPUs (AMD EPYC).", "HSE06 DFPT permittivity and Born charges with their ground state (20 atoms, 12 k-points, further k-points of its own for the field's response, spin-polarised): 5.7 min on 16 vCPUs (AMD EPYC).", "Together these used 99 vCPU-minutes."]}}